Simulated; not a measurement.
{"formula": "Sr8PtSi2O14", "space_group": "C2", "property": "point defect", "of": {"defect": "Sr on Pt's site"}, "method": {"name": "HSE06 supercell at one k-point, with the atoms held where r²SCAN left them after a search in PBEsol, and corrected for its size", "program": "VASP 6.6.1, with our DFT code for the band gap and the permittivities, and pydefect 0.10.1 for the correction", "known_error": "This sort of defect wasn't checked systematically, but donors' levels deeper than 0.1 eV were 0.3 eV from measured ones on average, and anion vacancies' 0.5 eV; it binds localised holes less deeply than our study in r²SCAN, by up to 2 eV in the widest gaps."}, "notes": ["Charges from 0 to −2 were calculated, in a supercell of 100 atoms whose images lie 10.1 Å apart. There, at one mean-value k-point, away from Γ, VASP relaxed ten defect structures with PBEsol, and then, with r²SCAN, the best at each charge that the defect held. A relaxation stops, often at its first step in the second functional, once it is predicted to gain under 4 meV more in the first or 8 meV in the second, and that gain is counted. One that runs out of steps may have up to 50 meV left. The size correction (after Kumagai and Oba) uses a static permittivity of 12.1 to 19.3 by axis.", "This Sr has no valence electron left to give once the defect's charge is −2, so at 0 the further holes are on the host's atoms. Only the nearest neighbours are listed, so longer bonds may be left out.", "In such a compound of Pt, HSE06's gap may be too wide as well as too narrow, and the levels' depths err with it.", "The remaining notes are on the crystal's structure and ground state.", "In our tests on compounds of Rh, Ir, Pd, Pt or Au with oxygen or a halogen, the gap in r²SCAN was typically 30 to 50% narrower than HSE06's, which may itself be too wide."], "caution": "Some of these results are doubtful; see the notes after them.", "structure": {"cell": {"a": 18.93, "b": 5.729, "c": 7.183, "beta": 110.54}, "sites": [["Sr", "4c", 0.0225, 0, 0.8007], ["Sr", "4c", 0.0924, 0.4808, 0.4596], ["Sr", "4c", 0.167, 0.5014, 0.9956], ["Sr", "4c", 0.1852, 0.9958, 0.292], ["Pt", "2a", 0, 0.5003, 0], ["Si", "4c", 0.1712, 0.9787, 0.7063], ["O", "4c", 0.0383, 0.5033, 0.7598], ["O", "4c", 0.0802, 0.261, 0.1414], ["O", "4c", 0.0799, 0.7381, 0.1406], ["O", "4c", 0.0874, 0.0205, 0.541], ["O", "4c", 0.1737, 0.0283, 0.9315], ["O", "4c", 0.1974, 0.7086, 0.6965], ["O", "4c", 0.2302, 0.1551, 0.6565]], "relaxed_in": "r²SCAN", "starting_structure": "a calculated one from the Materials Project"}, "values": {"host_band_gap_eV": 4.03, "stable_charges": [0, -1, -2], "further_charges_may_be_stable": true, "transition_levels": [{"charges": "0/-1", "above_valence_band_eV": 0.85, "below_conduction_band_eV": 3.18}, {"charges": "-1/-2", "above_valence_band_eV": 1.25, "below_conduction_band_eV": 2.78}]}, "ground_state": {"method": "r²SCAN", "program": "our DFT code", "energy_above_hull_meV_per_atom": 3, "magnetic_order": "none"}, "notes_on_the_results": {"notes": ["VASP then ran HSE06 on four of the defect's structures and on the perfect cell, with the atoms held. Those are the states that were stable in r²SCAN or might become so, and the hybrid hasn't tested any other charge. The valence-band top is the perfect cell's highest level, moved by r²SCAN's step from its k-point to the true top, and the gap of 4.0 eV is HSE06's by our DFT code. These values leave out spin–orbit coupling, which narrows the ground state's gap by 0.10 eV.", "As the Fermi level rises through the gap, the defect's charge goes from 0 to −1, then −2. (0/−1) lies 0.85 eV above the valence-band top and 3.18 eV below the conduction-band bottom. (−1/−2) lies 1.25 eV above the valence-band top and 2.78 eV below the conduction-band bottom. No positive state was found to be stable in the gap.", "Counting from the valence-band top, the study from r²SCAN's energies, in the same gap, has (0/−1) unsettled at 0.47 eV; (−1/−2) at 1.48 eV. That study's energy at a charge of −1 isn't plain r²SCAN's, whose self-interaction tends to spread a carrier. The trapped hole's energy is taken from its orbital, as calculated in the same structure without that carrier.", "At a charge of −2, it has 6 O at 2.29 to 2.44 Å, where Pt had 6 O at 2.02 to 2.09 Å. At a charge of −1, with one unpaired electron and 91% of the atoms' spin on two O, it has 6 O at 2.28 to 2.48 Å, where Pt had 6 O at 2.02 to 2.09 Å, and one O atom has moved 0.9 Å off its site. At a charge of 0, it has 6 O at 2.30 to 2.45 Å, where Pt had 6 O at 2.02 to 2.09 Å, and lies 0.4 Å off the site, and 4 O atoms have moved 0.8 to 1.0 Å off their sites, and two O have formed a bond of 1.53 Å.", "With self-interaction taken out, the study in r²SCAN traps a hole 1.48 eV from the valence-band top, at a charge of −1. Methods can differ by half an eV or more on such a carrier, even on one structure.", "At a charge of −2 at least one starting structure didn't settle, or rearranged the whole cell, and is left out. No run was made at a positive charge, since the search stops where PBEsol shows no level of the defect's own for more holes, so such a state isn't ruled out."]}, "run_times": {"this_property": ["Our DFT code, r²SCAN single point (25 atoms, 24 k-points): 17 s on 4 vCPUs (AMD EPYC).", "Our DFT code, HSE06 single point with band energies (25 atoms, 36 k-points, bands at 3 k-points): 3.5 min on 16 vCPUs (AMD EPYC).", "Our DFT code, r²SCAN single point with band energies (25 atoms, 48 k-points, bands at 4 k-points): 38 s on 4 vCPUs (AMD EPYC).", "Our DFT code, r²SCAN DFPT Γ-point phonons, permittivity and Born charges with their ground state (25 atoms, 48 k-points, further k-points of its own for the field's response): 2.1 min on 16 vCPUs (AMD EPYC).", "pydefect, finite-size charge corrections, 20 runs: 2 to 7 s each on 4 vCPUs, summing to 63 s.", "Its runs, timed or not, include those on the perfect crystal, and the semilocal search for the defect's structures."]}}